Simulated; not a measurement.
{"formula": "Ni4Rh2Pt3", "space_group": "C2/m", "property": "magnetic ground state among collinear orders", "method": {"name": "r²SCAN", "program": "dft", "known_error": "On metals of V to Ni other than oxides and halides in our tests, it told rightly whether a magnet has a net moment or is an antiferromagnet in 82 of 96, made strong magnets' net moments 14% too large on average, and gave moments to 13 of 22 that have no magnetic order. Its competing phases and elements may have used any of our builds. Put on one zero, their energies agreed within 0.13 meV per atom in nine of ten, but about one magnetic run in fifty ended in another state."}, "notes": ["The moments are spins alone, and a site's is that within a sphere whose radius is about 0.4 of its atom's shortest bond.", "A label such as Ni1 counts that element's sites, in the structure's order.", "The values with spin–orbit coupling rest on a further run, with no atom moved and the spins started along c. All the others leave it out.", "Moments that are too large can reverse the polarisation's sign, as they do in iron.", "In our tests r²SCAN made most magnetic metals' net moments too large, a few by over half. A weak moment can be several times too large, and even a large one may not be real.", "The magnetic orders were compared without spin–orbit coupling, which is strong on Rh, and can change which is lowest."], "caution": "Some of these results are doubtful; see the notes after them.", "values": {"magnetic_order": "ferromagnetic", "kind_of_order_is_decided_in_this_method": true, "net_moment_μB_per_formula_unit": 6.62, "magnetisation_T": 0.65, "site_moments_μB": {"Ni1": 1.02, "Ni2": 0.97, "Rh": 0.9, "Pt1": 0.39, "Pt2": 0.42}, "spin_polarisation_at_fermi_level_percent": -60, "with_spin_orbit": {"sizes_of_spin_moments_μB": {"Ni": 0.97, "Rh": 0.87, "Pt": 0.39}, "net_spin_moment_μB_per_formula_unit": 6.44}, "without_it_on_the_same_k_points": {"sizes_of_spin_moments_μB": {"Ni": 1.0, "Rh": 0.92, "Pt": 0.41}, "net_spin_moment_μB_per_formula_unit": 6.68}, "list_of_orders": [{"order": "parallel spins", "energy_meV_per_magnetic_atom": 0}, {"order": "spins opposed in none of the Ni1–Ni2 pairs at 2.62 Å, none of the Rh–Rh pairs at 2.63 Å and all of the Ni1–Ni1 pairs at 2.64 Å (0.3 μB on only 1/3 of the Pt)", "energy_meV_per_magnetic_atom": 50}, {"order": "spins opposed in half of the Ni1–Ni2 pairs at 2.62 Å, none of the Rh–Rh pairs at 2.63 Å and half of the Ni1–Ni1 pairs at 2.64 Å (0.7 μB on Rh and 0.3 μB on only 2/3 of the Pt)", "energy_meV_per_magnetic_atom": 52}]}, "structure": {"cell": {"a": 11.281, "b": 3.725, "c": 5.909, "beta": 108.09}, "sites": [["Ni", "4i", 0.2219, 0, 0.3332], ["Ni", "4i", 0.4418, 0, 0.6682], ["Rh", "4i", 0.3318, 0, 0.9966], ["Pt", "2a", 0, 0, 0], ["Pt", "4i", 0.1145, 0, 0.6545]], "relaxed_in": "r²SCAN", "starting_structure": "a calculated one from the Alexandria database"}, "ground_state": {"method": "r²SCAN", "program": "dft", "energy_above_hull_meV_per_atom": 35}, "notes_on_the_results": {"notes": ["By their coarse meshes of k-points, the list's energies can be several meV off.", "The polarisation is averaged over about 0.1 eV, and is negative since it favours the minority spin.", "This is the lowest state found from 45 collinear starts. The list's distances and energies, per Ni or Rh atom, are from rougher runs with fewer k-points, on the structure relaxed from parallel spins. With the two compared states relaxed and with the full k-points, the best other state lies 47 meV per Ni or Rh atom higher. The list leaves out further states, from +66 up."]}}